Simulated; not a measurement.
{"title": "Selective deposition: a molecule's loss from a full layer of BuSH [butanethiol] on bare Co(0001), by H₂ [hydrogen]", "notation": "A star marks what is bound to the surface. Where an atom or a bond is called the face's, it may be the layer's.", "scope": "Only a few sorts of loss were searched, and “the by-product” is whatever leaves the layer. The co-reactant has to react within the layer. Any that splits elsewhere on the metal and diffuses in is left out. No other isomer of what leaves was searched.", "series": [{"series": "Selective deposition: a molecule's loss from a layer of BuSH [butanethiol] on each surface, by H₂ [hydrogen]", "what_changes": "the surface"}, {"series": "Selective deposition: a molecule's loss from a layer of each inhibitor on bare Co(0001), by H₂ [hydrogen]", "what_changes": "the inhibitor"}, {"series": "Selective deposition: a molecule's loss from a layer of BuSH [butanethiol] on bare Co(0001), by each co-reactant", "what_changes": "the co-reactant"}], "method": {"slab": "The slab was cut from the bulk crystal, with 4 atomic layers. The lowest 2 are held at the bulk's places. Its pattern was then repeated in a wider cell. It carries a layer of C₄H₉S from BuSH, held by S–Co bonds (BuSH → C₄H₉S* + ½ H₂), with 9 in the cell, or 6.1 per nm². Learned potentials proposed that packing, and it's full by our own criterion. For each sort of loss up to three molecules were tried, from the half that the potential finds better held (or the nearest pairs, for a disulfide), and the easiest is given. A weaker one may go sooner, and the last ones later. For this record DFT relaxed all but the 56 held atoms of the slab's 238 (Co₁₁₂C₃₆H₈₁S₉), in a periodic cell of 13.03 by 13.03 Å at 120° (1.47 nm²) that is 30 Å high.", "dft": "Plane-wave PAW DFT in our DFT code, with a cutoff of 510 eV (around which the plane waves fade out), a 2×2 mesh of k-points shifted from Γ by 0.5 and 0.5 of a step, Gaussian smearing of 0.2 eV and a dipole correction. Each gas is one molecule in a box, at the same cutoff. Structures were converged on r²SCAN+rVV10's own forces, to 0.03 eV/Å unless a doubt says otherwise, by our optimiser, in which a learned potential only chooses the next point. Each energy is then a single point with a search for lower electronic states, magnetic ones included. That search keeps the slab's magnetic order.", "search_for_poses": "The bound state is the lowest unreacted one that the searches for reactions met, so only places near the reacting sites were tried.", "search_for_reactions": "The sorts of reaction were chosen by rule, from the molecule's groups and the face's sites. Each was searched with the potential PET-OMat (PET-OMat-S 1.0, learned from PBE with spin), with D3(BJ) added, from many docked starts at a few sites of each kind, by climbing from half-made bonds and by driving them. DFT followed the likeliest paths of the likeliest sorts, going by their tops and by how firmly their products are held. A product is its own path's, and a lower one may lie at another site. A saddle has a negative curvature in DFT, and was followed down on both sides. No barrier was searched for between the gas, the bound state and a path's own start. A lower path, or another reaction altogether, may exist.", "warnings": "The optimiser's points go through the program's interface for dynamics, which can warn of a trajectory's energy whenever the search jumps to an unrelated structure. A real change of electronic state at a given structure shows against its single point, and is then listed as a doubt.", "states": "All of these are r²SCAN+rVV10's, unless a key names another method. An atom's number is its place in the cell, and a bonded neighbour is any atom within about 1.3 times the sum of the covalent radii, which at a saddle can be a mere contact. Energies count from the surface before the step, with any arriving gas far away. An imaginary wavenumber is from DFT's curvature along a direction that the optimiser's model gave, so its size is a lower limit. Atoms' moments are Hirshfeld's. Where a molecule has no bound empty level, its LUMO is a state of its box. The dipole is the whole cell's, and is positive where its positive end is on top. Lists of vibrations hold the other atoms still, and so can give a smaller imaginary one. Positions are those of the molecule and the atoms that hold it, with the vacuum along +z."}, "known_errors": ["This method's transition states missed our check against measurements: r²SCAN+rVV10 put 18 of 19, mostly of small molecules on silicon and metals, lower against the gas than experiments do, and was off by 0.38 eV on average (76% of their mean size, or 3.7 decades in a rate at 250 °C), and rev-vdW-DF2 by 0.30 eV (59%). A second check judged r²SCAN+rVV10's mean errors by pass marks that we fixed beforehand. Its measurements are mostly of small molecules, and its desorptions mostly of weakly bound ones, near 200 K. The 55 free-energy barriers to desorption from metals were 22% off, mostly too high, which passes, but is no better than guessing one value for all (rev-vdW-DF2 was 30% off, mostly too low, and misses). Without Au and Ag r²SCAN+rVV10's error is 32%, which would miss. The 31 on bare oxides and graphite were 18% off, which passes (rev-vdW-DF2 was 29% off, and misses). The 20 prefactors of desorption were 1.5 decades off, mostly too high, which only just passes, but is no better than guessing one value for all. The 16 free-energy barriers to a first reaction on metals were 26% off, mostly too low, which misses (rev-vdW-DF2 was 26% off, mostly too low, and misses). The 14 free-energy barriers to a layer's decomposition on metals were 51% off, mostly too high, which misses, and is no better than guessing one value for all (rev-vdW-DF2 was 50% off, and misses). The worst was four times too high, in a perfect layer that left its fragments no free site, and 3 more layers gave no value. The 10 chances that a precursor reacts at a collision were 4.2 decades off, too high in 8, which misses, and is no better than guessing one value for all (rev-vdW-DF2 was 4.0 decades off, too high in 8, and misses). About half of those references are our estimates from the dose that saturates a face, whereas the calculation is for its best site. The 12 chances that H₂ or CH₄ reacts at a collision with a metal were 1.6 decades off, too high in 12, which passes (rev-vdW-DF2 was 1.0 decades off, too high in 10, and passes). The 43 full layers' densities were 27% off, which misses. On metals the outcome was right for 42 of 43 molecules that react on heating, and 18 of 27 that leave whole, which misses. Another 5 of its slowest cases hadn't ended. No rate was checked for a precursor of Mo, Ru or Hf, on a native oxide, or for any precursor on a layer.", "Four cases with cobalt's spin, three of them on its oxide, were repeated in VASP as r²SCAN+rVV10 single points. Of their 14 energies, 12 agree within 0.03 eV (by 1% of their mean size, on average). The other two are 0.4 and 1.1 eV higher in VASP (32% and 24%), which kept another spin in the first, and probably another electronic state in the second. Two repeats on the metal didn't finish.", "Outside the rates, energies are electronic ones, extrapolated to no smearing, with no zero-point, thermal or entropy terms and no spin–orbit coupling. They hold for this slab and coverage, and the slab's size wasn't varied for this case.", "The layer is one small, perfect patch, and its neighbours' rearranging adds noise to every energy. A molecule beside a gap, a step or an earlier loss may go much sooner. One that has made further bonds to the face or to its neighbours, which this layer leaves out, may go much later.", "These are calculated steps on ideal slabs, and no forecast of whether or where a film grows, even where the methods agree. A rule that we built on such steps called 22 of 50 published cases of selective deposition rightly (44%), where always saying “no selectivity” gets 25."], "reactions": [{"sort": "the group's replacement by the co-reactant", "equation": "C₄H₉S* + H₂ → BuSH + H*", "reacting_bonds": {"where_the_path's_search_began": "at a Co atom bonded to nine Co and one S, for the second molecule that was tried", "bonds_to_form": ["H240–S131"], "bonds_to_break": ["H239–H240"], "pairs_that_the_search_drew_together": ["H239–Co101"], "bonds_free_to_break_or_stay": ["S131–Co92", "S131–Co101", "S131–Co112"]}, "outcome": "Two saddles were found on the path.", "doubts": ["Some of these results are doubtful; see the notes after them."], "values": [{"quantity": "energy of the highest saddle, from the reactants apart", "eV": {"r²SCAN+rVV10": 1.05, "optB88-vdW": 1.1, "rev-vdW-DF2": 1.09, "RPBE": 1.44}}, {"quantity": "largest rise to a saddle on the path itself, between the two states that give it in r²SCAN+rVV10", "definition": "The energy of saddle 2 less that of intermediate 2. It's the path's largest rise from a minimum to a later saddle.", "eV": {"r²SCAN+rVV10": 0.89, "optB88-vdW": 0.67, "rev-vdW-DF2": 0.68, "RPBE": 0.64}, "agreement": "The slab's 3 methods with dispersion span 0.22 eV, or 25% of r²SCAN+rVV10's value."}, {"quantity": "reaction energy with all the products on the surface, from the reactants apart", "eV": {"r²SCAN+rVV10": 0.37, "optB88-vdW": 0.53, "rev-vdW-DF2": 0.5, "RPBE": 0.82}}, {"quantity": "reaction energy with the by-product in the gas, from the reactants apart", "eV": {"r²SCAN+rVV10": 1.58, "optB88-vdW": 1.83, "rev-vdW-DF2": 1.6, "RPBE": -0.44}}, {"quantity": "desorption energy of the by-product, which includes the surface's relaxation afterwards, with no barrier searched for", "eV": {"r²SCAN+rVV10": 1.21, "optB88-vdW": 1.3, "rev-vdW-DF2": 1.11, "RPBE": -1.25}}], "notes": ["Where two minima follow each other on the path, the saddle between them wasn't located. They can differ in conformation or in bonding."], "states": [{"state": "the path's start", "is": "a minimum", "energy_eV": 0.33, "lengths_Å": {"H240–S131": 3.41, "H239–H240": 0.74, "H239–Co101": 4.42, "S131–Co92": 2.28, "S131–Co101": 2.23, "S131–Co112": 2.42}, "bonded_neighbours_Å": {"Co92": "S131 2.28, 9 Co at 2.40 to 2.56", "Co101": "S131 2.23, 9 Co at 2.38 to 2.56", "Co112": "9 Co at 2.40 to 2.56, S131 2.42", "S131": "C130 1.86, Co101 2.23, Co92 2.28, Co112 2.42", "H239": "H240 0.74", "H240": "H239 0.74"}, "bader_charges_e": {"Co92": 0.14, "Co101": 0.12, "Co112": 0.14, "S131": -0.5, "H239": 0.04, "H240": -0.04, "sum over the atoms from the gas": -0.01}, "moments_muB": {"cell": 200.61, "Co92": 1.78, "Co101": 1.74, "Co112": 1.83, "S131": 0.08, "H239": 0.0, "H240": 0.0}, "work_function_eV": 3.03, "dipole_e_Å": 1.73, "other_bonds_since_the_reactants": "Co86–S145 formed"}, {"state": "saddle 1", "is": "a saddle", "energy_eV": 1.05, "lengths_Å": {"H240–S131": 2.44, "H239–H240": 0.75, "H239–Co101": 2.85, "S131–Co92": 2.28, "S131–Co101": 2.26, "S131–Co112": 2.24}, "angles_deg": {"H239–H240–S131": 128, "Co92–S131–H240": 106, "Co101–S131–H240": 67, "Co112–S131–H240": 132}, "imaginary_wavenumber_per_cm": 356, "bonded_neighbours_Å": {"Co92": "S131 2.28, 9 Co at 2.39 to 2.52", "Co101": "S131 2.26, 9 Co at 2.36 to 2.52", "Co112": "S131 2.24, 9 Co at 2.39 to 2.53", "S131": "C130 1.84, Co112 2.24, Co101 2.26, Co92 2.28", "H239": "H240 0.75", "H240": "H239 0.75"}, "bader_charges_e": {"Co92": 0.14, "Co101": 0.12, "Co112": 0.14, "S131": -0.51, "H239": -0.04, "H240": 0.0}, "moments_muB": {"cell": 200.73, "Co92": 1.78, "Co101": 1.74, "Co112": 1.73, "S131": 0.08, "H239": 0.0, "H240": 0.01}, "work_function_eV": 2.95, "dipole_e_Å": 1.79, "other_bonds_since_the_reactants": "Co86–S145 formed"}, {"state": "intermediate 1", "is": "a minimum", "energy_eV": -0.15, "lengths_Å": {"H240–S131": 3.09, "H239–H240": 1.76, "H239–Co101": 1.75, "S131–Co92": 2.33, "S131–Co101": 2.27, "S131–Co112": 2.25}, "other_bonds_since_the_reactants": "Co96–H240, Co100–H239, Co100–H240, Co101–H240 and Co105–H239 formed"}, {"state": "intermediate 2", "is": "a minimum", "energy_eV": -0.31, "lengths_Å": {"H240–S131": 2.79, "H239–H240": 2.44, "H239–Co101": 1.69, "S131–Co92": 2.31, "S131–Co101": 2.29, "S131–Co112": 2.26}, "bonded_neighbours_Å": {"Co92": "S131 2.31, 9 Co at 2.38 to 2.54", "Co101": "H240 1.64, H239 1.69, S131 2.29, 9 Co at 2.45 to 2.54", "Co112": "S131 2.26, 9 Co at 2.38 to 2.50", "S131": "C130 1.85, Co112 2.26, Co101 2.29, Co92 2.31", "H239": "Co101 1.69, Co100 1.70, Co105 1.73", "H240": "Co101 1.64, Co96 1.69, Co110 1.78"}, "bader_charges_e": {"Co92": 0.13, "Co101": 0.28, "Co112": 0.13, "S131": -0.49, "H239": -0.34, "H240": -0.33}, "moments_muB": {"cell": 201.16, "Co92": 1.8, "Co101": 1.61, "Co112": 1.75, "S131": 0.1, "H239": 0.0, "H240": 0.0}, "work_function_eV": 3.02, "dipole_e_Å": 1.74, "other_bonds_since_the_reactants": "Co86–S145, Co96–H240, Co100–H239, Co101–H240, Co105–H239, Co107–S215 and Co110–H240 formed, and Co96–S215 parted"}, {"state": "saddle 2", "is": "a saddle", "energy_eV": 0.58, "lengths_Å": {"H240–S131": 1.66, "H239–H240": 1.95, "H239–Co101": 1.68, "S131–Co92": 2.37, "S131–Co101": 2.27, "S131–Co112": 2.21}, "angles_deg": {"H239–H240–S131": 103, "Co92–S131–H240": 107, "Co101–S131–H240": 44, "Co112–S131–H240": 96}, "imaginary_wavenumber_per_cm": 582, "bonded_neighbours_Å": {"Co92": "S131 2.37, 9 Co at 2.38 to 2.51", "Co101": "H240 1.58, H239 1.68, S131 2.27, 9 Co at 2.47 to 2.53", "Co112": "S131 2.21, 9 Co at 2.38 to 2.55", "S131": "H240 1.66, C130 1.85, Co112 2.21, Co101 2.27, Co92 2.37", "H239": "Co101 1.68, Co100 1.70, Co105 1.74", "H240": "Co101 1.58, S131 1.66"}, "bader_charges_e": {"Co92": 0.12, "Co101": 0.12, "Co112": 0.1, "S131": -0.32, "H239": -0.33, "H240": -0.02}, "moments_muB": {"cell": 200.5, "Co92": 1.79, "Co101": 1.35, "Co112": 1.67, "S131": 0.04, "H239": 0.0, "H240": -0.03}, "work_function_eV": 2.99, "dipole_e_Å": 1.75, "other_bonds_since_the_reactants": "Co100–H239 and Co105–H239 formed"}, {"state": "the path's end", "is": "a minimum", "energy_eV": 0.37, "lengths_Å": {"H240–S131": 1.36, "H239–H240": 2.1, "H239–Co101": 1.72, "S131–Co92": 2.65, "S131–Co101": 2.74, "S131–Co112": 2.25}, "bonded_neighbours_Å": {"Co92": "9 Co at 2.37 to 2.50, S131 2.65", "Co101": "H239 1.72, 9 Co at 2.35 to 2.50", "Co112": "S131 2.25, 9 Co at 2.41 to 2.57", "S131": "H240 1.36, C130 1.84, Co112 2.25, Co92 2.65", "H239": "Co101 1.72, Co100 1.73, Co105 1.75", "H240": "S131 1.36"}, "bader_charges_e": {"Co92": 0.08, "Co101": 0.13, "Co112": 0.08, "S131": -0.09, "H239": -0.37, "H240": -0.01}, "moments_muB": {"cell": 200.77, "Co92": 1.85, "Co101": 1.78, "Co112": 1.64, "S131": 0.0, "H239": 0.0, "H240": 0.0}, "work_function_eV": 2.97, "dipole_e_Å": 1.78, "other_bonds_since_the_reactants": "Co100–H239 and Co105–H239 formed"}, {"state": "the surface after the step", "is": "a minimum", "lengths_Å": {"H239–Co101": 1.71}, "bonded_neighbours_Å": {"Co92": "9 Co at 2.37 to 2.49", "Co101": "H239 1.71, 9 Co at 2.38 to 2.51", "Co112": "9 Co at 2.37 to 2.51", "H239": "Co101 1.71, Co105 1.76, Co100 1.77"}, "bader_charges_e": {"Co92": 0.02, "Co101": 0.11, "Co112": 0.04, "H239": -0.37}, "moments_muB": {"cell": 200.96, "Co92": 1.88, "Co101": 1.8, "Co112": 1.87, "H239": 0.0}, "work_function_eV": 3.12, "cell's_moment_by_method_muB": {"r²SCAN+rVV10": 201.0, "rev-vdW-DF2": 183.7, "optB88-vdW": 182.9, "RPBE": 186.3}, "dipole_e_Å": 1.65, "other_bonds_since_the_reactants": "Co100–H239 and Co105–H239 formed"}, {"state": "the leaving gas", "is": "a molecule of C₄H₁₀S", "lengths_Å": {"H240–S131": 1.34}, "bonded_neighbours_Å": {"S131": "H240 1.34, C130 1.82", "H240": "S131 1.34"}, "bader_charges_e": {"S131": 0.0, "H240": -0.06}, "homo_lumo_gap_eV": {"r²SCAN+rVV10": 5.36}}], "vibrations_at_its_top": {"method": "r²SCAN+rVV10, harmonic, with imaginary wavenumbers written as negative", "moving_atoms": "C4H11CoS", "zero_point_energy_less_the_reactants_eV": 0.11, "wavenumbers_per_cm": [4125, 3095, 3088, 3080, 3063, 3036, 3030, 3020, 3005, 2985, 1497, 1487, 1482, 1469, 1433, 1392, 1368, 1326, 1304, 1290, 1214, 1198, 1105, 1065, 1045, 1019, 898, 896, 760, 734, 717, 680, 466, 443, 395, 391, 358, 276, 230, 207, 200, 194, 188, 171, 148, 141, 138, 129, 76, 65, -347]}, "positions_Å": {"saddle 1": "Co92 7.01 9.97 12.00; Co101 4.64 9.12 11.96; Co112 5.10 11.56 11.98; C127 5.13 10.12 19.02; C128 4.83 10.94 17.77; C129 5.20 10.21 16.48; C130 4.90 11.04 15.24; S131 5.54 10.23 13.72; H132 4.61 9.16 18.99; H133 6.20 9.90 19.09; H134 4.84 10.65 19.92; H135 5.38 11.88 17.81; H136 3.77 11.21 17.75; H137 6.27 9.96 16.50; H138 4.67 9.25 16.42; H139 5.38 12.02 15.28; H140 3.83 11.18 15.08; H239 5.12 7.33 14.13; H240 4.79 7.98 14.29", "the surface after the step": "Co92 6.97 9.95 11.95; Co100 4.14 6.71 12.09; Co101 4.67 9.14 11.98; Co105 6.49 7.52 12.13; Co112 5.11 11.54 11.94; H239 5.05 7.87 13.07"}, "notes_on_the_results": {"doubts": ["At saddle 1 none of the step's own bonds is clearly forming or breaking: each is either well beyond a bond's length or little changed by the unstable mode, in which H240 moves most. So it's either a very loose saddle or that of another motion on the way, such as a group's turning. Values that rest on it are this path's, and a better path may lie lower."]}}], "rates": {"about": "Rates are by transition-state theory, from each named method's energies on r²SCAN+rVV10's structures, with a value for each temperature. The spread is the range of the methods' logarithms. rev-vdW-DF2 and optB88-vdW are close kin, so their agreement shows little. Gases are ideal, with their translation, rigid rotation, symmetry number and spin. Calculated vibrations are r²SCAN+rVV10's harmonic ones, of the whole molecule and of the surface's light atoms that it engages. A small imaginary one counts as real, and any under 50 cm⁻¹ is raised to that. Every site is taken to cover 0.2 nm², to match the calculated one, to ignore its neighbours and to trap each molecule that strikes it while it's empty. Desorption follows from that by detailed balance. “At once” marks a constant over kT/h, about 10¹³ s⁻¹, where this theory fails and no spread is given. A reaction's rate is how fast an unreacted site is converted for good, if that were its only reaction. A layer's group that leaves as a molecule counts as lost only once it's in the gas. The rate includes the wait for a molecule, so it can't exceed the collisions, and methods that all reach that limit may still differ on the barrier. Tunnelling, other conformers and a weakly bound molecule's free gliding are left out, so the spread isn't the whole error. These are single steps on an ideal face, and not rates of growth.", "celsius": [150, 250, 350, 450], "gas_pressure_Pa": 10, "log10_collisions_with_a_site_per_second": [5.3, 5.2, 5.2, 5.1], "reactions": [{"equation": "C₄H₉S* + H₂ → BuSH + H*", "vibrations": "calculated", "log10_reverse_rate_constant_per_second": {"r²SCAN+rVV10": [5.7, 7.3, 8.4, 9.2], "rev-vdW-DF2": [6.8, 8.2, 9.1, 9.8], "optB88-vdW": [7.1, 8.4, 9.3, 10.0], "spread": [1.4, 1.1, 0.9, 0.8]}, "desorption_of_its_by_product": {"log10_prefactor_per_second_at_250_C": 18.7, "arrhenius_activation_energy_eV_at_250_C": {"r²SCAN+rVV10": 1.11, "rev-vdW-DF2": 1.0, "optB88-vdW": 1.2}, "log10_rate_constant_per_second": {"r²SCAN+rVV10": [5.4, 8.0, 9.7, 10.9], "rev-vdW-DF2": [6.7, 9.0, 10.6, 11.6], "optB88-vdW": [4.4, 7.2, 9.0, 10.3], "spread": [2.3, 1.8, 1.6, 1.3]}}, "log10_chance_that_a_colliding_molecule_reacts_before_it_leaves": {"r²SCAN+rVV10": [-16.0, -13.0, -11.2, -9.8], "rev-vdW-DF2": [-16.3, -13.3, -11.4, -10.1], "optB88-vdW": [-18.8, -14.6, -12.0, -10.3], "spread": [2.8, 1.6, 0.8, 0.5]}, "log10_rate_per_site_per_second": {"r²SCAN+rVV10": [-10.8, -7.8, -6.0, -4.7], "rev-vdW-DF2": [-11.1, -8.1, -6.3, -4.9], "optB88-vdW": [-13.5, -9.4, -6.8, -5.2], "spread": [2.7, 1.6, 0.8, 0.5]}}]}, "notes_on_the_results": {"doubts": ["No bound state of the whole molecule was found."]}, "run_times": ["r²SCAN+rVV10 relaxation in our DFT code, with the learned potential PET-OMat choosing the steps, 10 runs (225 to 240 atoms): 799 to 4,158 s each on 32 vCPUs (AMD EPYC, Intel Xeon).", "r²SCAN+rVV10 single point in our DFT code, with a search for lower electronic states, 19 runs (225 to 240 atoms): 456 to 2,961 s each on 32 vCPUs (AMD EPYC, Intel Xeon).", "r²SCAN+rVV10 relaxation of a molecule in our DFT code, with the learned potential PET-MAD choosing the steps, 3 runs (2 to 15 atoms): 15 to 92 s each on 8 vCPUs (AMD EPYC, Intel Xeon).", "r²SCAN+rVV10 single point of a molecule in our DFT code, with a search for lower electronic states, 3 runs (2 to 15 atoms): 15 to 85 s each on 8 vCPUs (AMD EPYC, Intel Xeon).", "search for the step's paths with the learned potential PET-OMat and D3(BJ) (240 atoms): 4,718 s on 32 vCPUs (AMD EPYC).", "r²SCAN+rVV10 search for saddles and their ends in our DFT code, with the learned potential PET-OMat choosing the steps, 7 runs (240 atoms): 5,225 to 24,683 s each on 32 vCPUs (AMD EPYC, Intel Xeon).", "anneals by molecular dynamics, and relaxations with a learned potential, and not DFT, 2 runs (225 atoms): 59 to 92 s each on one shared H100.", "rev-vdW-DF2 single point of a molecule in our DFT code, with a search for lower electronic states, 3 runs (2 to 15 atoms): 9 to 59 s each on 8 vCPUs (AMD EPYC, Intel Xeon).", "optB88-vdW single point of a molecule in our DFT code, with a search for lower electronic states, 3 runs (2 to 15 atoms): 10 to 60 s each on 8 vCPUs (AMD EPYC, Intel Xeon).", "RPBE single point of a molecule in our DFT code, with a search for lower electronic states, 3 runs (2 to 15 atoms): 5 to 39 s each on 8 vCPUs (AMD EPYC, Intel Xeon).", "rev-vdW-DF2 single point in our DFT code, with a search for lower electronic states (238 atoms): 326 s on 32 vCPUs (Intel Xeon).", "optB88-vdW single point in our DFT code, with a search for lower electronic states (238 atoms): 256 s on 32 vCPUs (AMD EPYC).", "RPBE single point in our DFT code, with a search for lower electronic states (238 atoms): 304 s on 32 vCPUs (Intel Xeon).", "rev-vdW-DF2 single points on 4 structures in our DFT code, with a search for lower electronic states (240 atoms): 1,029 s on 32 vCPUs (AMD EPYC).", "optB88-vdW single points on 4 structures in our DFT code, with a search for lower electronic states (240 atoms): 1,962 s on 32 vCPUs (Intel Xeon).", "RPBE single points on 4 structures in our DFT code, with a search for lower electronic states (240 atoms): 3,102 s on 32 vCPUs (Intel Xeon).", "rev-vdW-DF2 single points on 6 structures in our DFT code, with a search for lower electronic states (240 atoms): 2,383 s on 32 vCPUs (AMD EPYC).", "optB88-vdW single points on 6 structures in our DFT code, with a search for lower electronic states (240 atoms): 1,773 s on 32 vCPUs (AMD EPYC).", "RPBE single points on 6 structures in our DFT code, with a search for lower electronic states (240 atoms): 1,916 s on 32 vCPUs (Intel Xeon).", "r²SCAN+rVV10 force constants by finite differences in our DFT code, 8 runs (225 to 240 atoms): 2,666 to 20,228 s each on 32 vCPUs (AMD EPYC, Intel Xeon).", "r²SCAN+rVV10 force constants by finite differences in our DFT code, 2 runs (2 to 15 atoms): 29 to 910 s each on 8 vCPUs (AMD EPYC, Intel Xeon)."]}